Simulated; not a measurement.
{"formula": "Sr2AlZrS5", "space_group": "Cmc2_1", "property": "magnetic moments under pressure", "method": {"name": "r²SCAN, from cells of slightly less and more volume with the shape and atoms relaxed, at 0 K", "program": "dft", "known_error": "In our tests of r²SCAN on three strongly magnetic metals, the net moment's fall with pressure was within 12% of the measured one in two of them, but three times too small in YFe₂, and in 29 crystals whose d ln m/d ln V was 1 or more, another meta-GGA found no magnetic order in half, and typically differed by a factor of two in the rest."}, "caution": "The crystal's structure or ground state is in some doubt; see the notes after the results.", "structure": {"cell": {"a": 3.825, "b": 17.252, "c": 12.471}, "sites": [["Sr", "4a", 0, 0.1181, 0], ["Sr", "4a", 0, 0.1331, 0.3638], ["Al", "4a", 0, 0.4418, 0.2534], ["Zr", "4a", 0, 0.2079, 0.6558], ["S", "4a", 0, 0.0467, 0.652], ["S", "4a", 0, 0.2937, 0.0161], ["S", "4a", 0, 0.3144, 0.306], ["S", "4a", 0, 0.3521, 0.6779], ["S", "4a", 0, 0.4981, 0.908]], "relaxed_in": "r²SCAN", "starting_structure": "a calculated one from the Alexandria database"}, "values": {"log_moment_slope_with_log_volume": 1.99, "hydrostatic_bulk_modulus_GPa": 51.8}, "ground_state": {"method": "r²SCAN", "program": "dft", "energy_above_hull_meV_per_atom": 65, "magnetic_order": "ferromagnetic", "kind_of_order_is_decided_in_this_method": false}, "notes_on_the_results": {"notes": ["With 2% less and more volume (steps of 0.02 in ln V), and the shape and atoms relaxed, in the same magnetic order, the pressure changes by +1.08 and −0.99 GPa, which is a bulk modulus of 51.8 GPa. Each 1% of volume changes a by 0.23%, b by 0.40% and c by 0.37%.", "The integral of the spin density's size, which is 0.05 μB per atom, changes by −4.66% when squeezed and by +3.30% when stretched, so d ln m/d ln V is 1.99. The net moment changes by −0.019 and +0.013 μB per formula unit.", "The remaining notes are on the crystal's structure and ground state.", "The magnetic order is undecided, since the lowest states are too close to rank with confidence. DFT often gives a metal weak moments that the real one lacks, so this one's may not be real."]}, "run_times": {"this_property": ["r²SCAN relaxation in a fixed cell, 8 runs (18 atoms, 240 k-points, spin-polarised): from 68 s (3 steps) to 2.1 min (5 steps) on 16 vCPUs (AMD EPYC), summing to 13 min."]}}